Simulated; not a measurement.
{"formula": "La2Y3Mg", "space_group": "P-1", "property": "electric field gradients and quadrupole couplings", "method": {"name": "r²SCAN", "program": "dft", "known_error": "In our tests on 74 crystals, 83 quadrupole couplings of various elements lay typically 10% from the measured ones, and within 25% four times in five, though small ones can be far off."}, "notes": ["The gradients are for atoms at rest. Vzz is the tensor's principal value of largest size. A coupling is the size of eQVzz/h, for the isotope's tabulated quadrupole moment Q (Stone, IAEA, INDC(NDS)-0833, 2021). A site's number counts its element's sites in the structure's order."], "caution": "Some of these results are doubtful; see the notes after them.", "values": {"sites": {"La1": {"Vzz_1e21_V_per_m2": -10.5, "asymmetry": 0.02, "Vzz_axis": "at 48° to its shortest bond (to Mg)", "isotope": "139La", "quadrupole_coupling_size_MHz": 52.2, "highest_NQR_line_MHz": 11.2}, "La2": {"Vzz_1e21_V_per_m2": 11.6, "asymmetry": 0.78, "Vzz_axis": "at 74° to its shortest bond (to Mg)", "isotope": "139La", "quadrupole_coupling_size_MHz": 58.0, "highest_NQR_line_MHz": 11.6}, "Y1": {"Vzz_1e21_V_per_m2": 5.14, "asymmetry": 0.75}, "Y2": {"Vzz_1e21_V_per_m2": 4.0, "asymmetry": 0.29}, "Y3": {"Vzz_1e21_V_per_m2": -2.95, "asymmetry": 0.52}, "Mg": {"Vzz_1e21_V_per_m2": 0.37, "asymmetry": 0.42, "isotope": "25Mg", "quadrupole_coupling_size_MHz": 1.77, "highest_NQR_line_MHz": 0.515}}}, "structure": {"cell": {"a": 6.81, "b": 6.868, "c": 8.777, "alpha": 82.82, "beta": 79.78, "gamma": 79.88}, "sites": [["La", "2i", 0.1273, 0.0079, 0.1606], ["La", "2i", 0.2813, 0.6463, 0.4536], ["Y", "2i", 0.0351, 0.5123, 0.1846], ["Y", "2i", 0.2507, 0.1382, 0.5316], ["Y", "2i", 0.4254, 0.7029, 0.8395], ["Mg", "2i", 0.3882, 0.2117, 0.8557]], "relaxed_in": "r²SCAN", "starting_structure": "a calculated one from the Alexandria database"}, "ground_state": {"method": "r²SCAN", "program": "dft", "energy_above_hull_meV_per_atom": 58, "magnetic_order": "none"}, "notes_on_the_results": {"notes": ["At Y1, Y2, Y3 and Mg, a coarser mesh of k-points may change the gradient by up to a quarter, or by 0.04 × 10²¹ V/m² where it is small."]}, "run_times": {"this_property": ["r²SCAN single point with electric field gradients, 2 runs (12 atoms): 23 s (240 k-points) and 45 s (550 k-points) on 16 vCPUs (AMD EPYC)."]}}